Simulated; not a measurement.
{"formula": "AgIn2AsS2", "space_group": "I-4m2", "property": "point defect", "of": {"defect": "As on S's site"}, "method": {"name": "HSE06 supercell at one k-point, with the atoms held where r²SCAN+rVV10 left them after a search in PBEsol, and corrected for its size", "program": "VASP 6.6.1, with our DFT code for the band gap and the permittivities, and pydefect 0.10.1 for the correction", "known_error": "This sort of defect wasn't checked systematically, but donors' levels deeper than 0.1 eV were 0.3 eV from measured ones on average, and anion vacancies' 0.5 eV; it binds localised holes less deeply than our study in r²SCAN, by up to 2 eV in the widest gaps."}, "notes": ["Charges from +1 to −1 were calculated, in a supercell of 54 atoms whose images lie 12.5 Å apart. There, at one mean-value k-point, away from Γ, VASP relaxed nine defect structures with PBEsol, and then, with r²SCAN+rVV10, the best at each charge that the defect held. A relaxation stops, often at its first step in the second functional, once it is predicted to gain under 4 meV more in the first or 8 meV in the second, and that gain is counted. One that runs out of steps may have up to 50 meV left. The size correction (after Kumagai and Oba) uses a static permittivity of 9.9 to 12.2 by axis, from our DFT code's perturbation theory with r²SCAN. That functional gives this crystal a direct gap of only 0.28 eV, so the permittivity is a rough one, from a coarse k-mesh that avoids the points of high symmetry.", "The remaining notes are on the crystal's structure and ground state.", "r²SCAN+rVV10 puts Cu's and Ag's filled d levels too high, so such a compound's gap is typically 0.6 to 1.1 eV too narrow, and can close."], "caution": "Some of these results are doubtful; see the notes after them.", "values": {"host_band_gap_eV": 0.8, "stable_charges": [0], "further_charges_may_be_stable": true, "transition_levels": []}, "structure": {"cell": {"a": 4.153, "c": 17.762}, "sites": [["Ag", "2a", 0, 0, 0], ["In", "4e", 0, 0, 0.3378], ["As", "2c", 0, 0.5, 0.25], ["S", "4f", 0, 0.5, 0.5826]], "relaxed_in": "r²SCAN+rVV10", "starting_structure": "a calculated one, made by putting other elements into a structure from the Materials Project or the Crystallography Open Database and relaxing it with the learned potential PET-OMat"}, "ground_state": {"method": "r²SCAN+rVV10", "program": "our DFT code", "energy_above_hull_meV_per_atom": 54, "magnetic_order": "none"}, "notes_on_the_results": {"notes": ["VASP then ran HSE06 on four of the defect's structures and on the perfect cell, with the atoms held. Those are the states that were stable in r²SCAN or might become so, and the hybrid hasn't tested any other charge. The valence-band top is the perfect cell's highest level, moved by r²SCAN's step from its k-point to the true top, and the gap of 0.8 eV is HSE06's by our DFT code.", "The defect is neutral at every Fermi level, with no level found in the gap. No positive state was found to be stable in the gap (though the crossing (+1/0) lies only 0.09 eV inside the valence band). No negative state was found to be stable in the gap (though the crossing (0/−1) lies only 0.03 eV inside the conduction band).", "Counting from the valence-band top, the study from r²SCAN+rVV10's energies, in the same gap, has (+1/0) unsettled at 0.14 eV. That study's energy at a charge of 0 isn't plain r²SCAN's, whose self-interaction tends to spread a carrier. The trapped hole's energy is taken from its orbital, as calculated in the same structure without that carrier. Not all of that study's levels are settled.", "At a charge of 0, with one unpaired electron and 40% of the atoms' spin on one As, it has 2 Ag at 2.54 to 2.62 Å and 2 In at 2.61 Å, where S had 2 In at 2.51 Å and 2 Ag at 2.54 Å, and lies 0.4 Å off the site.", "With self-interaction taken out, the study in r²SCAN traps a hole 0.84 eV from the valence-band top, at a charge of 0. Methods can differ by half an eV or more on such a carrier, even on one structure.", "In our runs such a defect very seldom keeps an odd electron at every Fermi level, so another stable charge and its level may well have been missed. Only the nearest neighbours are listed, so longer bonds may be left out."]}, "run_times": {"this_property": ["Our DFT code, r²SCAN single point, 2 runs (6 atoms): 6 s (64 k-points) and 10 s (243 k-points) on 4 vCPUs (Intel Xeon).", "Our DFT code, r²SCAN single point with band energies, 3 runs (6 atoms, 144 k-points): from 9 s (bands at 3 k-points) to 32 s (bands at 87 k-points) on 4 vCPUs, summing to 57 s.", "Our DFT code, HSE06 single point, 2 runs (6 atoms, 147 k-points): 35 to 60 s each on 16 vCPUs (AMD EPYC).", "Our DFT code, HSE06 single point with band energies (6 atoms, 147 k-points, bands at 3 k-points): 84 s on 16 vCPUs (AMD EPYC).", "Our DFT code, r²SCAN single point with band energies (6 atoms, 147 k-points, bands at 4 k-points): 7 s on 4 vCPUs (AMD EPYC).", "Our DFT code, r²SCAN DFPT permittivity and Born charges with their ground state (6 atoms, 64 k-points): 3.4 min on 4 vCPUs (AMD EPYC).", "Our DFT code, r²SCAN DFPT Γ-point phonons with their ground state (6 atoms, 64 k-points): 12 min on 4 vCPUs (AMD EPYC).", "pydefect, finite-size charge corrections, 16 runs: 2 to 3 s each on 4 vCPUs (AMD EPYC), summing to 38 s.", "Its runs, timed or not, include those on the perfect crystal, and the semilocal search for the defect's structures."]}}